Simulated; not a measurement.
{"material": "amorphous SiO₂/largely crystalline HfO₂ with an oxide layer of 75% Y and 25% Ge", "family": "dipole layers between amorphous silica and largely crystalline hafnia", "design": {"dopant": "Y", "codopant": "Ge", "share": 25}, "added_cations_1e14_per_cm2": {"Ge": 1.81, "Y": 5.44}, "method": "Learned potentials made this structure. NEP89 quenched the two films, and PET-MAD relaxed them, and then, with every mass set to 25 u, melted the middle of the stack at 5000 K, held it at 3200 K for 4.5 ps, cooled it to 1400 K in 9 ps and then to 100 K, and relaxed it. r²SCAN at 500 eV (PAW, Γ point, dipole correction) then relaxed it for up to 12 steps, towards 0.12 eV/Å. Atoms tagged 0 stayed where the potentials put them, and those tagged 2 moved as one body. The undoped stacks' and crystalline oxides' values were calculated beforehand in the DFT code, with the same PAW files. A threshold shift is the vacuum step of a blank, which is the same stack with a layer of HfO₂, less this stack's.", "check_against_measurements": "This method missed its check: for six elements, differences between mean shifts were 0.32 V off, where 0.25 was allowed and predicting no change gives 0.44. That supports a large change's direction, and not its size. The other quantities are unchecked. No measured shift was compared for Ge. Measured with Y alone, in other stacks: −0.14 V for 0.1 nm of its oxide, and −0.22 V for 0.7 nm (Zheng et al., IEEE Transactions on Electron Devices, 2022).", "limits": "There is no silicon channel, gate metal or fixed charge, and the layer was put at the interface by hand. The potentials have no explicit long-range electrostatics. PET-MAD's energies favour large dipoles more than r²SCAN's do, so it probably exaggerates differences between layers. The slab's free faces can set its gap. The melt's height is fixed by an assumed volume for each oxide, which the added thickness mostly repeats.", "note": "This is one small glass. Its step scatters from glass to glass by 0.6 to 1.2 V, depending on the layer, so only the mean of many is a prediction. A state's shares are as the DFT code divides it among the atoms, and another division would give other shares.", "zero_of_the_shifts": "The blank only adds HfO₂ to HfO₂, which should shift nothing, yet its vacuum step lies 0.26 ± 0.05 V from that of the stack with no layer, for an unknown cause. So the zero of these shifts is unsure by about that much, and those from the blank were mostly more negative than the measured ones.", "threshold_shift_of_all_cells_V": {"mean": -0.322, "standard_error": 0.075, "cells": 128, "mean_from_the_stack_with_no_layer": -0.057}, "r2SCAN": {"vacuum_step_hafnia_less_silica_eV": -1.173, "slab_gap_eV": 4.309, "highest_filled_state_shares": {"O": 0.95, "Si": 0.0, "Hf": 0.04, "Ge": 0.0, "Y": 0.01}, "lowest_empty_state_shares": {"O": 0.6, "Si": 0.15, "Hf": 0.05, "Ge": 0.12, "Y": 0.08}, "threshold_shift_V": -0.192, "largest_force_left_eV_per_angstrom": 0.112, "dopants": {"Ge": {"effective_coordination_number": 3.97, "oxygen_bond_angstrom": 1.753, "share_of_its_oxygens_on_Si": 0.5, "share_of_its_oxygens_on_Hf": 0.38}, "Y": {"effective_coordination_number": 5.03, "oxygen_bond_angstrom": 2.227, "share_of_its_oxygens_on_Si": 0.46, "share_of_its_oxygens_on_Hf": 0.5}}, "Si_O_Si_bridges": 39, "oxygens_on_one_Si": 17, "O_O_bonds": 0}, "structure_from_the_learned_potentials": {"cell_angstrom": [10.5, 10.5, 29.0], "elements": "O O O O O Si Si O Si Si Si Si O O O O O O Si O O O Si O Si Si O Si Si O O O O O O Si O O O O Si O O O O Si Si Si O O O Si Si Si O O O O O O O Si O O O Si O O Si Si O O Hf O O O Hf Hf O O O O Hf O O Hf O O Hf O Hf O O O Hf O O O O O Hf Hf O O O O O O O Hf O O O O O O O Hf Hf Hf Hf O O O O O Hf O O Hf Hf O O Hf Hf O O Hf Hf O Hf Hf O O Ge O Y O Y Ge Y Y O O O O O O O Y O O O Y O", "tags": "000111011101001011000011101100111010001100010100101011000010011110001111122112112121112111222211122221122222211211121122211122222212112112111221111111111111111111111", "positions_angstrom": [[0.65, 7.372, 8.544], [7.923, 1.244, 8.772], [8.606, 9.774, 5.76], [3.461, 4.077, 13.375], [3.089, 0.11, 10.633], [8.125, 6.648, 9.843], [7.054, 9.508, 6.202], [7.16, 6.551, 11.154], [8.399, 2.762, 9.119], [6.782, 7.326, 12.572], [3.577, 5.791, 7.134], [4.28, 0.258, 16.692], [9.646, 9.429, 8.067], [1.666, 3.479, 5.208], [8.977, 8.002, 10.053], [0.365, 2.667, 7.306], [9.66, 4.128, 11.963], [3.319, 6.327, 11.088], [6.63, 6.561, 6.938], [2.725, 1.775, 6.829], [2.504, 6.864, 6.535], [7.392, 6.573, 8.382], [6.708, 2.963, 14.695], [0.899, 1.186, 11.38], [8.439, 3.069, 12.101], [6.426, 0.661, 8.51], [5.56, 0.272, 9.798], [10.254, 4.395, 10.454], [10.016, 9.482, 6.499], [9.395, 3.806, 5.435], [9.921, 3.013, 9.632], [9.254, 5.482, 9.81], [4.485, 8.628, 11.292], [0.58, 0.2, 6.316], [9.096, 1.673, 12.697], [1.262, 1.297, 7.319], [8.175, 3.65, 7.748], [7.003, 2.709, 5.508], [7.621, 3.0, 10.63], [7.238, 3.484, 13.12], [0.353, 3.848, 6.159], [1.536, 0.612, 8.747], [5.041, 6.431, 7.226], [7.648, 1.756, 15.235], [3.737, 4.37, 6.389], [3.859, 7.395, 12.185], [5.783, 1.675, 5.818], [3.136, 2.977, 5.824], [1.082, 2.828, 13.624], [4.432, 2.27, 5.091], [8.377, 3.811, 18.26], [7.929, 3.869, 6.161], [2.906, 5.054, 10.156], [1.545, 0.18, 10.294], [6.676, 9.743, 7.775], [6.801, 7.912, 6.032], [5.627, 1.62, 7.452], [6.175, 0.134, 5.376], [7.675, 6.718, 13.839], [0.434, 5.36, 6.776], [0.163, 8.031, 6.082], [10.269, 8.533, 9.261], [0.708, 9.292, 10.335], [6.434, 4.239, 15.598], [2.78, 7.766, 13.306], [0.928, 6.899, 6.988], [2.892, 5.455, 8.566], [7.207, 5.324, 6.051], [4.598, 10.214, 10.995], [1.959, 4.126, 13.776], [1.31, 4.735, 10.526], [5.4, 2.199, 14.171], [1.465, 0.506, 16.212], [1.518, 0.181, 21.896], [10.263, 8.286, 23.907], [10.343, 4.168, 19.985], [6.837, 7.752, 18.513], [3.266, 1.598, 22.38], [4.922, 0.944, 18.111], [10.231, 1.263, 20.255], [6.767, 0.228, 23.851], [5.162, 6.325, 18.081], [10.264, 6.846, 22.383], [5.154, 8.866, 18.276], [1.476, 6.911, 18.142], [8.595, 5.196, 19.8], [5.014, 7.961, 22.093], [3.108, 9.262, 19.663], [1.502, 10.452, 19.872], [6.73, 6.571, 20.214], [5.015, 9.434, 23.482], [8.526, 5.432, 21.897], [3.265, 0.229, 23.853], [8.512, 7.958, 22.095], [3.223, 2.618, 18.591], [3.325, 1.317, 20.242], [0.82, 0.198, 14.208], [6.761, 8.287, 23.909], [5.015, 2.712, 22.09], [6.766, 5.477, 23.852], [5.015, 4.184, 23.48], [1.519, 5.322, 19.696], [6.828, 8.902, 12.549], [10.268, 5.478, 23.857], [3.265, 5.479, 23.854], [3.266, 8.288, 23.907], [8.526, 0.181, 21.897], [1.517, 5.431, 21.898], [10.267, 0.226, 23.854], [10.147, 7.834, 18.134], [1.696, 3.887, 18.144], [8.515, 2.71, 22.094], [3.256, 4.057, 20.071], [10.367, 9.282, 19.614], [3.071, 9.614, 16.864], [1.514, 7.959, 22.096], [0.375, 9.438, 16.838], [3.476, 7.698, 18.142], [3.264, 6.849, 22.382], [6.763, 6.848, 22.383], [1.515, 9.434, 23.482], [6.911, 7.405, 16.348], [5.396, 10.235, 15.708], [1.63, 1.168, 18.301], [5.02, 0.185, 21.896], [10.267, 3.037, 23.904], [8.516, 9.433, 23.482], [6.763, 3.038, 23.906], [1.518, 2.709, 22.093], [1.518, 4.183, 23.482], [8.531, 10.387, 19.78], [3.267, 3.037, 23.906], [6.662, 1.304, 20.223], [5.004, 5.136, 19.784], [6.764, 1.6, 22.381], [8.567, 6.562, 18.319], [6.831, 9.259, 20.053], [8.518, 4.183, 23.481], [5.007, 10.263, 19.812], [6.757, 4.043, 20.146], [6.796, 2.67, 18.695], [10.266, 1.596, 22.38], [5.016, 5.434, 21.896], [3.352, 6.591, 20.037], [8.281, 7.659, 15.238], [3.422, 6.944, 16.208], [5.372, 6.086, 15.623], [5.037, 0.678, 12.21], [1.634, 7.383, 15.094], [0.333, 1.352, 13.014], [8.819, 0.249, 16.372], [10.284, 2.649, 18.401], [9.839, 7.24, 15.92], [5.233, 6.784, 12.994], [8.224, 9.362, 14.845], [8.322, 1.229, 18.284], [10.308, 6.647, 20.186], [1.313, 5.361, 14.456], [5.016, 3.578, 18.279], [6.45, 0.079, 13.911], [10.433, 1.715, 16.379], [3.289, 1.55, 16.323], [3.835, 3.803, 10.504], [4.906, 2.93, 12.155], [8.379, 9.122, 18.019]]}, "structure_after_r2SCAN": {"cell_angstrom": [10.5, 10.5, 29.0], "elements": "O O O O O Si Si O Si Si Si Si O O O O O O Si O O O Si O Si Si O Si Si O O O O O O Si O O O O Si O O O O Si Si Si O O O Si Si Si O O O O O O O Si O O O Si O O Si Si O O Hf O O O Hf Hf O O O O Hf O O Hf O O Hf O Hf O O O Hf O O O O O Hf Hf O O O O O O O Hf O O O O O O O Hf Hf Hf Hf O O O O O Hf O O Hf Hf O O Hf Hf O O Hf Hf O Hf Hf O O Ge O Y O Y Ge Y Y O O O O O O O Y O O O Y O", "tags": "000111011101001011000011101100111010001100010100101011000010011110001111122112112121112111222211122221122222211211121122211122222212112112111221111111111111111111111", "positions_angstrom": [[0.65, 7.372, 8.544], [7.923, 1.244, 8.772], [8.606, 9.774, 5.76], [3.494, 4.157, 13.33], [3.039, 0.131, 10.695], [8.139, 6.641, 9.812], [7.054, 9.508, 6.202], [7.124, 6.512, 11.069], [8.394, 2.768, 9.104], [6.78, 7.366, 12.435], [3.577, 5.791, 7.134], [4.37, 0.423, 16.356], [9.646, 9.429, 8.067], [1.666, 3.479, 5.208], [8.984, 7.991, 10.06], [0.365, 2.667, 7.306], [9.634, 4.205, 11.912], [3.359, 6.296, 11.047], [6.63, 6.561, 6.938], [2.725, 1.775, 6.829], [2.504, 6.864, 6.535], [7.392, 6.573, 8.382], [6.73, 3.057, 14.586], [0.822, 1.278, 11.245], [8.402, 3.166, 12.027], [6.426, 0.661, 8.51], [5.507, 0.295, 9.757], [10.256, 4.413, 10.409], [10.016, 9.482, 6.499], [9.395, 3.806, 5.435], [9.913, 3.018, 9.621], [9.276, 5.492, 9.732], [4.473, 8.626, 11.159], [0.58, 0.2, 6.316], [9.04, 1.752, 12.592], [1.262, 1.297, 7.319], [8.175, 3.65, 7.748], [7.003, 2.709, 5.508], [7.588, 3.065, 10.566], [7.218, 3.617, 13.03], [0.353, 3.848, 6.159], [1.536, 0.612, 8.747], [5.041, 6.431, 7.226], [7.7, 1.865, 15.076], [3.737, 4.37, 6.389], [3.86, 7.422, 12.09], [5.783, 1.675, 5.818], [3.136, 2.977, 5.824], [1.121, 2.901, 13.442], [4.432, 2.27, 5.091], [8.474, 4.029, 17.9], [7.929, 3.869, 6.161], [2.894, 5.038, 10.135], [1.515, 0.192, 10.285], [6.676, 9.743, 7.775], [6.801, 7.912, 6.032], [5.627, 1.62, 7.452], [6.175, 0.134, 5.376], [7.721, 6.78, 13.665], [0.434, 5.36, 6.776], [0.163, 8.031, 6.082], [10.269, 8.533, 9.264], [0.694, 9.298, 10.343], [6.481, 4.297, 15.544], [2.75, 7.84, 13.147], [0.928, 6.899, 6.988], [2.892, 5.455, 8.566], [7.207, 5.324, 6.051], [4.566, 10.224, 10.955], [1.982, 4.193, 13.703], [1.304, 4.758, 10.516], [5.434, 2.274, 14.075], [1.568, 0.654, 15.92], [1.606, 0.427, 21.539], [10.351, 8.532, 23.549], [10.437, 4.399, 19.624], [6.92, 7.978, 18.217], [3.354, 1.844, 22.022], [5.007, 1.156, 17.745], [10.323, 1.512, 19.896], [6.855, 0.474, 23.494], [5.258, 6.537, 17.786], [10.352, 7.092, 22.026], [5.236, 9.079, 17.985], [1.564, 7.11, 17.781], [8.666, 5.387, 19.455], [5.102, 8.207, 21.735], [3.18, 9.496, 19.34], [1.582, 10.686, 19.528], [6.807, 6.785, 19.892], [5.103, 9.68, 23.124], [8.614, 5.678, 21.54], [3.353, 0.474, 23.495], [8.6, 8.204, 21.738], [3.305, 2.845, 18.251], [3.417, 1.552, 19.89], [0.785, 0.244, 13.994], [6.849, 8.533, 23.552], [5.102, 2.958, 21.732], [6.854, 5.723, 23.494], [5.103, 4.429, 23.123], [1.61, 5.534, 19.337], [6.829, 8.936, 12.348], [10.356, 5.723, 23.499], [3.353, 5.725, 23.497], [3.354, 8.534, 23.55], [8.614, 0.427, 21.54], [1.605, 5.677, 21.54], [10.355, 0.472, 23.497], [10.229, 8.027, 17.894], [1.794, 4.117, 17.772], [8.603, 2.955, 21.737], [3.32, 4.275, 19.732], [10.445, 9.52, 19.326], [3.162, 9.792, 16.587], [1.602, 8.205, 21.739], [0.495, 9.601, 16.597], [3.572, 7.916, 17.843], [3.351, 7.094, 22.024], [6.85, 7.094, 22.026], [1.603, 9.679, 23.125], [6.966, 7.582, 16.082], [5.48, 10.298, 15.426], [1.727, 1.397, 17.952], [5.108, 0.431, 21.539], [10.355, 3.282, 23.546], [8.603, 9.678, 23.124], [6.851, 3.284, 23.548], [1.606, 2.955, 21.735], [1.605, 4.428, 23.124], [8.618, 10.629, 19.447], [3.355, 3.283, 23.549], [6.741, 1.55, 19.849], [5.089, 5.337, 19.456], [6.852, 1.845, 22.024], [8.632, 6.77, 18.018], [6.923, 9.501, 19.73], [8.606, 4.429, 23.124], [5.094, 10.502, 19.472], [6.848, 4.251, 19.768], [6.887, 2.894, 18.288], [10.354, 1.842, 22.023], [5.104, 5.68, 21.538], [3.431, 6.811, 19.705], [8.349, 7.788, 14.999], [3.535, 7.112, 15.944], [5.439, 6.193, 15.422], [5.032, 0.689, 12.156], [1.65, 7.462, 14.961], [0.289, 1.453, 12.877], [8.969, 0.372, 16.077], [10.373, 2.881, 18.02], [9.901, 7.394, 15.685], [5.238, 6.855, 12.917], [8.336, 9.475, 14.557], [8.426, 1.443, 17.934], [10.408, 6.886, 19.827], [1.319, 5.412, 14.39], [5.08, 3.795, 17.954], [6.575, 0.165, 13.687], [10.539, 1.886, 16.041], [3.376, 1.688, 15.925], [3.786, 3.76, 10.45], [4.868, 2.935, 12.09], [8.481, 9.32, 17.714]]}, "run_times": ["melt and quench of 2 cells with the learned potential PET-MAD, 64 runs (165 atoms): 2,286 to 6,324 s each on 4 vCPUs (AMD EPYC, Intel Xeon).", "r²SCAN relaxation, 128 runs (165 atoms): 93 to 1,275 s each on 16 vCPUs (AMD EPYC, Intel Xeon).", "HSE06 single point, 4 runs (165 atoms): 415 to 929 s each on 16 vCPUs (AMD EPYC, Intel Xeon)."]}